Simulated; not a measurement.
{"formula": "Ag3Au4In", "space_group": "I4/mmm", "property": "plasma frequency and Fermi velocity", "method": {"name": "r²SCAN", "program": "The DFT code and BoltzTraP2 26.3.1", "known_error": "In our tests on 28 metals, its plasma frequencies missed the measured ones by 13% in the median and were mostly too high, most of all in the magnets Fe and FeSn, at 1.7 and 2.6 times the measured."}, "notes": ["BoltzTraP2 interpolated the bands from 918 irreducible k-points. The sums over the Fermi surface are at 300 K, without spin–orbit coupling. The plasma frequency is Drude's, unscreened. All electrons are taken to have one mean free path λ, which isn't calculated. Correlations that make electrons heavier are left out."], "structure": {"cell": {"a": 4.187, "c": 16.319}, "sites": [["Ag", "2a", 0, 0, 0], ["Ag", "4e", 0, 0, 0.2483], ["Au", "8g", 0, 0.5, 0.1261], ["In", "2b", 0, 0, 0.5]], "relaxed_in": "r²SCAN", "starting_structure": "a calculated one from the Alexandria database"}, "values": {"plasma_frequency_eV": 7.3, "rms_fermi_velocity_1e5_m_per_s": 12.1, "resistivity_times_mean_free_path_1e-16_ohm_m2": 11.7, "lowest_plasma_frequency_eV": 6.32, "highest_plasma_frequency_eV": 7.75, "resistivity_times_mean_free_path_along_best_axis_1e-16_ohm_m2": 10.4, "resistivity_times_mean_free_path_along_worst_axis_1e-16_ohm_m2": 15.6}, "ground_state": {"method": "r²SCAN", "program": "dft", "energy_above_hull_meV_per_atom": 19, "magnetic_order": "none"}, "notes_on_the_results": {"notes": ["The plasma frequency is 7.75 eV in the ab plane and 6.32 along c, with a root mean square of 7.30. On their own k-mesh, these sums have 0.25 states per eV and atom at the Fermi level.", "The resistivity times λ is 10.4 × 10⁻¹⁶ Ω m² in the ab plane and 15.6 along c, with a harmonic mean of 11.7."]}, "run_times": {"this_property": ["r²SCAN single point with band energies, 2 runs (8 atoms, 400 k-points): 15 s (bands at 60 k-points) and 25 s (bands at 157 k-points) on 4 vCPUs (AMD EPYC).", "r²SCAN single point with band energies, 5 runs (8 atoms, 400 k-points): from 12 s (bands at 320 k-points) to 18 s (bands at 918 k-points) on 16 vCPUs (AMD EPYC), summing to 73 s.", "BoltzTraP2, band interpolation and Boltzmann transport, 4 runs (8 atoms, 5 bands): from 17 s (351 irreducible k-points) to 20 s (918 irreducible k-points) on 4 vCPUs (AMD EPYC), summing to 73 s.", "Together these used 27 vCPU-minutes."]}}